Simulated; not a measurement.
{"formula": "VMnCo2", "space_group": "P4/mmm", "property": "magnetocrystalline anisotropy and orbital moments", "method": {"name": "r²SCAN with spin–orbit coupling, in the projected form, by second variation, summed by tetrahedra, without the spins' canting", "program": "dft", "known_error": "On 20 ferromagnetic metals in our tests, given their measured structures and orders, it had the measured easy direction for 16 and the anisotropy constant within a factor of two for 10, but another order can reverse its sign. r²SCAN has no unique form for spins that can tilt. On 60 random magnets with small cells, in the DFT code but with smearing, older PAW data and coarser k-meshes, the spin–orbit part in its multicollinear form, which we trust less, differed from the projected form's by a median of 21%, and had the other sign for 6."}, "notes": ["In the calculated order, spins are opposed in all of the Mn–V pairs at 2.50 Å and in none of the Co–Mn pairs at 2.59 Å. The real crystal's pattern can be another.", "The anisotropy is for 0 K, and includes the dipolar energy. We haven't tested the orbital moments against measurements.", "The remaining notes are on the crystal's structure and ground state.", "r²SCAN puts the magnetic metals Cr, Fe and Co too low in energy beside many of their compounds, so one that has been made can seem unstable, most of all where that element is among its competing phases.", "r²SCAN can give a metal moments that are too large, or that the real one lacks, and can choose the wrong order."], "caution": "Some of these results are doubtful; see the notes after them.", "values": {"anisotropy_constant_MJ_per_m3": -0.0032, "anisotropy_energy_meV_per_magnetic_atom": -0.0002, "easy_plane_at_right_angles_to": "c", "direction_is_clear_of_the_k_point_error": false, "spin_magnetisation_T": 0.95, "orbital_moments_μB": {"spins along c": {"V": -0.024, "Mn": 0.016, "Co": 0.071}, "spins along a": {"V": -0.026, "Mn": 0.018, "Co": 0.063}}}, "structure": {"cell": {"a": 3.538, "c": 3.793}, "sites": [["V", "1a", 0, 0, 0], ["Mn", "1c", 0.5, 0.5, 0], ["Co", "2e", 0, 0.5, 0.5]], "relaxed_in": "r²SCAN", "starting_structure": "a calculated one from the Alexandria database"}, "ground_state": {"method": "r²SCAN", "program": "dft", "energy_above_hull_meV_per_atom": 150, "magnetic_order": "ferrimagnetic"}, "notes_on_the_results": {"notes": ["Spin–orbit coupling is added to the collinear state by second variation. In r²SCAN the spin moments within atomic spheres are V −1.70, Mn 2.91, Co 1.55 μB. The magnetic atoms are taken to be those of V, Mn and Co.", "The spins come out lying in the plane at right angles to c. Along c they cost 0.0002 meV per magnetic atom more, so K = −0.0032 MJ/m³, to within about 0.0153 from the k-points and how they are summed. K is too near its error, so which direction is easier isn't settled.", "In meV per magnetic atom, the energy along a less that along c is made of −0.0158 from spin–orbit coupling in second variation with smearing, −0.0018 from removing the smearing and +0.0174 from the dipolar fields between the atoms (without a sample's shape). Half the change in each element's spin–orbit energy is V −0.0043, Mn −0.0286, Co +0.0168. That splits what two elements cause together equally between them, and would add up to the first part if second order were exact.", "Orbital moments are means over a site's atoms, projected on orthogonalised (Löwdin) atomic orbitals, in second variation, and positive where parallel to the atom's spin.", "The anisotropy field 2|K|/M would be 0.0084 T, but no field, magnetic hardness or energy product is given as a value, since K's sign isn't settled.", "The dipolar part is summed over the spin density of the run without spin–orbit coupling. It leaves out each atom's field on itself, taking an atom to be all the points that lie nearest to it. With touching spheres as the atoms, it would be +0.0179 meV per magnetic atom, in place of +0.0174.", "In its projected form, r²SCAN sees the spin density only along the direction that is being tested, so a tilt of the spins away from that direction has no exchange field. Symmetry lets the spins cant when they lie along some of these directions. The projected form leaves out the energy of that canting, which can exceed the whole anisotropy, and reverse its sign.", "The finest k-mesh has 6,912 points. The directions' energies are summed on it by tetrahedra, which have no smearing but converge more slowly with the k-mesh. The density, the spin and orbital moments and the elements' shares have a Gaussian smearing of 0.1 eV. The PAW data and the cutoff, of 561 eV, are the defaults of the DFT code.", "The remaining notes are on the crystal's structure and ground state.", "The crystal lies 150 meV per atom above another structure of this formula, one from our own calculations in space group Fm-3m."]}, "run_times": {"this_property": ["r²SCAN single point (4 atoms, 864 k-points, spin-polarised): 15 s on 4 vCPUs (Intel Xeon).", "NumPy and SciPy, dipolar sum over the spin density: 2 s on 4 vCPUs (Intel Xeon).", "r²SCAN single point with force-theorem magnetic anisotropy, continued from the converged state (4 atoms, 864 k-points, 6,912-point k-mesh for the non-self-consistent bands, spin-polarised): 92 s on 4 vCPUs (Intel Xeon).", "Together these used 7.3 vCPU-minutes."]}}